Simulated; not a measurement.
{"formula": "Eu(ClO4)3", "space_group": "P6_3/m", "property": "electric field gradients and quadrupole couplings", "method": {"name": "r²SCAN", "program": "dft", "known_error": "In our tests on 74 crystals, none a known magnet or with a U, 83 quadrupole couplings lay typically 10% from the measured ones, but small ones can be far off, and in four salts with nearly degenerate d orbitals Fe's Mössbauer splittings were mostly 1.6 to 3 times too large."}, "notes": ["The gradients are for atoms at rest. Vzz is the tensor's principal value of largest size. A coupling is the size of eQVzz/h, for the isotope's tabulated quadrupole moment Q (Stone, IAEA, INDC(NDS)-0833, 2021). A site's number counts its element's sites in the structure's order.", "Spin–orbit coupling is left out, which can move the gradients at and beside Eu. In our tests it moved some heavy elements' by next to nothing, and Bi's in Bi₂Se₃ by over half.", "The gradients are those of the magnetic state, whose order, uneven filling of the orbitals or slight distortion can give a site a gradient or an asymmetry that the structure's symmetry forbids. Where it makes a site's atoms differ, the largest is given. An NQR line leaves out the hyperfine field of that order, which would split it.", "The remaining notes are on the crystal's structure and ground state.", "r²SCAN puts Eu's filled 4f levels too high, which narrows the gap of a compound of divalent Eu or closes it, and its volume can be 5% too small. It also binds trivalent Eu too weakly, by about 0.6 eV for each Eu atom beyond its usual error, in our test against measurement.", "Beside the open 4f shell of trivalent Ce, Eu or Yb, the gap in r²SCAN usually opens at the 4f levels, and was 4 to 8 times too narrow in our tests on five oxides.", "r²SCAN can choose the wrong magnetic order, or give one to a crystal that really has none."], "caution": "Some of these results are doubtful; see the notes after them.", "structure": {"cell": {"a": 9.317, "c": 5.79}, "sites": [["Eu", "2c", "1/3", "2/3", 0.25], ["Cl", "6h", 0.3876, 0.0945, 0.25], ["O", "6h", 0.0241, 0.4696, 0.25], ["O", "6h", 0.2134, 0.0176, 0.25], ["O", "12i", 0.2007, 0.7451, 0.5476]], "relaxed_in": "r²SCAN", "starting_structure": "a measured one from the Crystallography Open Database"}, "values": {"sites": {"Eu": {"Vzz_1e21_V_per_m2": null}, "Cl": {"Vzz_1e21_V_per_m2": -2.96, "asymmetry": 0.14, "Vzz_axis": "at right angles to c (towards a neighbouring O)", "isotope": "35Cl", "quadrupole_coupling_size_MHz": 5.84, "highest_NQR_line_MHz": 2.93}, "O1": {"Vzz_1e21_V_per_m2": 19.9, "asymmetry": 0.06, "isotope": "17O", "quadrupole_coupling_size_MHz": 12.3, "highest_NQR_line_MHz": 3.69}, "O2": {"Vzz_1e21_V_per_m2": 18.3, "asymmetry": 0.02, "isotope": "17O", "quadrupole_coupling_size_MHz": 11.3, "highest_NQR_line_MHz": 3.4}, "O3": {"Vzz_1e21_V_per_m2": 20.0, "asymmetry": 0.03, "isotope": "17O", "quadrupole_coupling_size_MHz": 12.4, "highest_NQR_line_MHz": 3.71}}}, "ground_state": {"method": "r²SCAN", "program": "dft", "energy_above_hull_meV_per_atom": 124, "magnetic_order": "ferromagnetic", "kind_of_order_is_decided_in_this_method": false}, "notes_on_the_results": {"notes": ["In 10²¹ V/m², Vzz comes out as −4.61 (asymmetry 0.85) at Eu. That isn't given as a value, since the f shell isn't half full, and this calculation can't be relied on for which of its orbitals are filled.", "Among the atoms of Cl, Vzz lies along 3 different directions.", "By Löwdin's projections, Cl's p orbital along the axis of Vzz holds 0.98 electrons, and the two across it 1.00 each on average. These counts move charge from anions to cations, so they compare only between sites with like neighbours, and to about 0.03 electron. In our tests an imbalance of under 0.2 electron followed the gradient poorly.", "Where the asymmetry is near 1, Vzz's sign and axis say little.", "The remaining notes are on the crystal's structure and ground state.", "Learned potentials relaxed some other structures of this formula and put them higher, and DFT didn't calculate them, so one may still be lower.", "Its Eu has a moment of about 6 μB, which marks it as trivalent, or nearly so. The real trivalent ion has no moment in its ground state, since its orbital moment, which is left out here, cancels its spin. r²SCAN also puts its one empty majority-spin 4f level at or just above the Fermi level, which closes any real gap or makes it far too narrow.", "The magnetic order is undecided, since the lowest states are too close to rank with confidence.", "A distortion to a lower symmetry shifts atoms by up to 0.02 Å, which is averaged out in the structure that is given."]}, "run_times": {"this_property": ["r²SCAN single point with electric field gradients (32 atoms, 96 k-points, spin-polarised): 1.9 min on 16 vCPUs (AMD EPYC).", "r²SCAN single point (32 atoms, 96 k-points, spin-polarised): 79 s on 16 vCPUs (AMD EPYC).", "Together these used 52 vCPU-minutes."]}}